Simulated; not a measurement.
{"formula": "Ag2V4O11", "space_group": "C2/m", "property": "self-trapping of a carrier as a small polaron", "of": {"carrier": "electron"}, "method": {"name": "r²SCAN supercell at one k-point, searched from several distortions in PBEsol, with the carrier's self-interaction avoided by taking its energy from an orbital of the distorted, neutral cell and its forces from a run with a twentieth of it", "program": "VASP 6.6.1, with our DFT code for the permittivities", "known_error": "In 34 cases in oxides and halides, of which only three were free holes, it agreed with measurement on whether a carrier traps itself."}, "notes": ["A starting distortion around a single atom was calculated for V, and for no other element.", "Only a few of the crystal's bonds and sites were distorted, so a trap elsewhere isn't ruled out.", "The remaining notes are on the crystal's structure and ground state.", "r²SCAN puts Cu's and Ag's filled d levels too high, so such a compound's gap is typically 0.8 to 1.5 eV too narrow, and can close."], "values": {"trapping_energy_eV": 0.0}, "structure": {"cell": {"a": 15.271, "b": 3.542, "c": 9.449, "beta": 127.24}, "sites": [["Ag", "4i", 0.1172, 0, 0.7261], ["V", "4i", 0.1461, 0, 0.15], ["V", "4i", 0.3663, 0, 0.5776], ["O", "2a", 0, 0, 0], ["O", "4i", 0.1652, 0, 0.4092], ["O", "4i", 0.1782, 0, 0.0172], ["O", "4i", 0.3187, 0, 0.3584], ["O", "4i", 0.3465, 0, 0.7819], ["O", "4i", 0.5005, 0, 0.3119]], "relaxed_in": "r²SCAN", "starting_structure": "a measured one from the Crystallography Open Database"}, "ground_state": {"method": "r²SCAN", "program": "our DFT code", "energy_above_hull_meV_per_atom": 4, "magnetic_order": "none"}, "notes_on_the_results": {"notes": ["The supercell has 102 atoms, and its images lie 10.1 Å apart. In that cell, at one mean-value k-point, away from Γ, VASP relaxed three starting distortions with PBEsol, in which none bound the electron, and then the likeliest of them with r²SCAN. In r²SCAN, at that k-point, the undistorted cell's lowest empty orbital is 98% on V, counting only what lies within spheres about the atoms, which would miss much of it if it is s-like.", "No self-trapped electron was found. From the likeliest starting structure it spread too far to count as localised in both functionals, even when the forces that it exerts on the atoms were artificially increased. So the trapping energy is given as 0. A large polaron, wider than the cell, isn't ruled out."]}, "run_times": {"this_property": ["Our DFT code, r²SCAN single point (17 atoms, 48 k-points): 9 s on 4 vCPUs (AMD EPYC).", "Our DFT code, r²SCAN DFPT Γ-point phonons, permittivity and Born charges with their ground state (17 atoms, 120 k-points, further k-points of its own for the field's response): 73 s on 16 vCPUs (AMD EPYC).", "pydefect, finite-size charge corrections, 2 runs: 3 to 5 s each on 4 vCPUs (AMD EPYC)."]}}